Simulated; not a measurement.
{"formula": "RbKOs2O8", "space_group": "I-4m2", "property": "Mössbauer parameters", "of": {"nucleus": "189Os"}, "method": {"name": "r²SCAN", "program": "dft", "known_error": "These runs use the DFT code's usual PAW data, as the ground state did."}, "notes": ["The parameters are for atoms at rest. Velocities are for the γ ray of 36.2 keV. The coupling is eQVzz, for the ground level's tabulated quadrupole moment Q of +860 mb (Stone, IAEA, INDC(NDS)-0833, 2021). A site's number counts its element's sites in the structure's order.", "The hyperfine field rests on the calculated magnetic order, leaves out its orbital and dipolar parts, which can be as large, and isn't given as a value. It has hardly been tested at this nucleus, and may be several times off.", "The isomer shift is against a source of ¹⁸⁹Ir, from the density at the nucleus by a straight line that is fitted to the measured shifts of 5 sites. So few sites, none of them in an alloy, make the known error itself unsure, and three of them are complex ions, which we calculated in salts of our own choice. We haven't compared this nucleus's calculated couplings with measured ones.", "Spin–orbit coupling is left out, which can move the gradients at and beside Os. In our tests it moved some heavy elements' by next to nothing, and Bi's in Bi₂Se₃ by over half.", "The gradients are those of the magnetic state, whose order, uneven filling of the orbitals or slight distortion can give a site a gradient or an asymmetry that the structure's symmetry forbids.", "The gradient at Os depends on how its open d shell is filled, which spin–orbit coupling, left out here, can change. In our tests on four salts of Fe with nearly degenerate d orbitals, the splittings were mostly 1.6 to 3 times too large.", "The remaining notes are on the crystal's structure and ground state.", "The magnetic orders were compared without spin–orbit coupling, which is strong on Os, and can change which is lowest.", "r²SCAN can choose the wrong magnetic order, or give one to a crystal that really has none."], "caution": "The crystal's structure or ground state is in some doubt; see the notes after the results.", "structure": {"cell": {"a": 8.16, "c": 7.317}, "sites": [["Rb", "2a", 0, 0, 0], ["K", "2c", 0, 0.5, 0.25], ["Os", "2b", 0, 0, 0.5], ["Os", "2d", 0, 0.5, 0.75], ["O", "8i", 0.18, 0, 0.628], ["O", "8i", 0.3317, 0, 0.1041]], "relaxed_in": "r²SCAN", "starting_structure": "a calculated one from the Alexandria database"}, "values": {"sites": {"Os1": {"isomer_shift_mm_per_s": -2.64, "quadrupole_coupling_mm_per_s": -13.75, "Vzz_1e21_V_per_m2": -19.3, "asymmetry": 0, "Vzz_axis": "along c", "contact_hyperfine_field_T": null}, "Os2": {"isomer_shift_mm_per_s": -2.63, "quadrupole_coupling_mm_per_s": 15.56, "Vzz_1e21_V_per_m2": 21.8, "asymmetry": 0, "Vzz_axis": "along c", "contact_hyperfine_field_T": null}}, "mean_isomer_shift_mm_per_s": -2.63}, "ground_state": {"method": "r²SCAN", "program": "dft", "energy_above_hull_meV_per_atom": 43, "magnetic_order": "ferromagnetic"}, "notes_on_the_results": {"notes": ["At Os1 the calculation gives a contact hyperfine field of −21.1 T, counted as positive along the crystal's net spin moment.", "At Os2 the calculation gives a contact hyperfine field of −34.3 T, counted as positive along the crystal's net spin moment.", "By Löwdin's projections in the DFT code, Os1's d orbitals hold 5.56 electrons, and dxy + dx²−y² − (dxz + dyz)/2 − dz² is −0.35, with z along the axis of Vzz; Os2's d orbitals hold 5.54 electrons, and dxy + dx²−y² − (dxz + dyz)/2 − dz² is +0.35, with z along the axis of Vzz. These counts move charge from anions to cations, so they compare only between sites with like neighbours, and to about 0.03 electron. A positive imbalance makes Vzz more positive, but uneven p orbitals, which aren't counted, often outweigh it.", "The remaining notes are on the crystal's structure and ground state.", "Without a U, the gap in r²SCAN of a compound with moments on an open d shell can be several times too narrow."]}, "run_times": {"this_property": ["r²SCAN single point with electric field gradients (12 atoms, 256 k-points, spin-polarised): 1.9 min on 4 vCPUs (Intel Xeon).", "r²SCAN single point (12 atoms, 256 k-points, spin-polarised): 92 s on 4 vCPUs (Intel Xeon).", "Together these used 14 vCPU-minutes."]}}